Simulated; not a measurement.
{"formula": "SrS4O13", "space_group": "C2/c", "property": "large polarons", "method": {"name": "r²SCAN, by Fröhlich's model and Feynman's solution of it, from the band masses, the Born charges and the vibrations at Γ", "program": "dft", "known_error": "In our tests on six simple semiconductors and halides, the electrons' coupling lay within 20% of the value that follows from measurements in five (listed by Devreese, arXiv:cond-mat/0004497) and was half of it in CuCl (whose measured phonon we took from memory), and holes, edges of d or f bands and compounds of Pb, Bi or Po weren't tested."}, "notes": ["Masses are in electron masses, at the polar phonons' energy from each band edge, and α is the Fröhlich coupling. The model leaves out short-range forces, which can trap a carrier whatever its α.", "The remaining notes are on the crystal's structure and ground state.", "The gap in r²SCAN is typically 20 to 30% too narrow, by our tests."], "caution": "Some of these results are doubtful; see the notes after them.", "values": {"electron_frohlich_coupling": 4.42, "electron_polaron_binding_meV": 214, "electron_polaron_mass_m_e": 2.3, "hole_frohlich_coupling": 20.3, "hole_polaron_binding_meV": null, "hole_polaron_mass_m_e": null, "mean_longitudinal_polar_phonon_meV": 46}, "structure": {"cell": {"a": 9.079, "b": 11.556, "c": 9.392, "beta": 98.34}, "sites": [["Sr", "4e", 0, 0.1926, 0.25], ["S", "8f", 0.1006, 0.3307, 0.8845], ["S", "8f", 0.2389, 0.0534, 0.5778], ["O", "4e", 0, 0.6045, 0.25], ["O", "8f", 0.006, 0.2611, 0.9577], ["O", "8f", 0.1254, 0.0072, 0.1388], ["O", "8f", 0.1456, 0.4373, 0.9756], ["O", "8f", 0.1537, 0.3837, 0.3256], ["O", "8f", 0.1987, 0.1017, 0.4371], ["O", "8f", 0.2223, 0.2775, 0.8298]], "relaxed_in": "r²SCAN", "starting_structure": "a guess, made by putting other elements into another crystal's structure, and relaxing or resizing it with learned potentials"}, "ground_state": {"method": "r²SCAN", "program": "dft", "energy_above_hull_meV_per_atom": 0, "magnetic_order": "none"}, "notes_on_the_results": {"notes": ["ε∞ is 2.46 and ε₀ is 7.00, and 1/ε∞ − 1/ε₀, as a mean over directions, is 0.263. The longitudinal polar modes that screen most lie between 17 and 168 meV. One mean stands for them only roughly.", "Electrons, at Γ: the conductivity mass is 0.78, and α uses ⟨√m⟩² = 0.79. Summed over the polar modes, α is 4.42, and with a mean phonon of 45 meV the length √(ħ/2mω) is 10.3 Å. The polaron is bound by 214 meV, and its mass is 2.3.", "Holes, at Γ: the conductivity mass is 11, and α uses ⟨√m⟩² = 17. Summed over the polar modes, α is 20.35, and with a mean phonon of 47 meV the length √(ħ/2mω) is 2.2 Å. The polaron is bound by 2190 meV, and its mass is 140000. With the band's anisotropy, the coupling is taken to add to the polaron's mass as α = 28.74 would in a round band. By direction and band, the masses run from about 4.9 to 82 or more, so one mass stands for them only roughly. The polaron's binding and mass count as no value, since so strongly coupled a carrier may well trap itself and hop, which a large polaron's model doesn't describe."]}, "run_times": {"this_property": ["r²SCAN DFPT Γ-point phonons, permittivity and Born charges with their ground state (36 atoms, 18 k-points, further k-points of its own for the field's response): 98 s on 16 vCPUs (Intel Xeon).", "r²SCAN single point with band energies, 2 runs (36 atoms, 18 k-points): 12 s (bands at 15 k-points) and 40 s (bands at 105 k-points) on 16 vCPUs (Intel Xeon).", "Together these used 40 vCPU-minutes."]}}